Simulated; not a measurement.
{"formula": "PuCoSbH", "space_group": "P3m1", "property": "effective masses", "method": {"name": "r²SCAN without spin–orbit coupling or phonons, as the bare bands' conductivity masses, averaged over each edge's carriers at 300 K", "program": "The DFT code and BoltzTraP2 26.3.1", "known_error": "We have no test on magnets or on bands as narrow as its electrons', whose masses depend strongly on the functional, and whose real carriers often hop as small polarons."}, "notes": ["A carrier's mass is the harmonic mean over directions.", "The distance to the next band is the least at one k-point, among the states within 0.1 eV of the edge.", "The masses are averaged over magnetic domains.", "The moments are held in their order, which a real crystal may have lost at 300 K. Another order, even of nearly the same energy, can halve or double a heavy mass.", "The magnetic cell is 4 times as large as the crystal's primitive cell. That folds the bands, so the next band can be the same one, brought from another wavevector.", "In reality an actinide's 5f bands are much changed by spin–orbit coupling and by correlation, which are left out, so the figures for any edge that is made of them are only a rough guide.", "The remaining notes are on the crystal's structure and ground state.", "A partly filled 5f shell has several states in r²SCAN, and a calculation can end in one that is up to 0.1 eV per atom above the lowest, with another gap and another ranking of the magnetic orders.", "r²SCAN puts the filled 5f levels of plutonium too high and the empty ones too low, so the real gap may be much wider than r²SCAN's.", "The ground state's two gaps alone don't show whether spin–orbit coupling has inverted the bands.", "r²SCAN can choose the wrong magnetic order, or give one to a crystal that really has none.", "r²SCAN puts the magnetic metals Cr, Fe and Co too low in energy beside many of their compounds, so this crystal's energy above the hull may be too high."], "caution": "Some of these results are doubtful; see the notes after them.", "values": {"electron_mass_mₑ": 4.7, "electron_masses_by_direction_mₑ": {"in the ab plane": 3.5, "along c": 15}, "electron_density_of_states_mass_mₑ": 11, "effective_density_of_conduction_states_at_300_K_per_cm3": 8.9e+20, "distance_to_the_next_conduction_band_of_its_spin_eV": 0.0, "hole_mass_mₑ": 2.3, "hole_masses_by_direction_mₑ": {"in the ab plane": 2.0, "along c": 3.6}, "hole_density_of_states_mass_mₑ": 4.3, "effective_density_of_valence_states_at_300_K_per_cm3": 2.2e+20, "distance_to_the_next_valence_band_of_its_spin_eV": 0.01}, "structure": {"cell": {"a": 4.32, "c": 4.286}, "sites": [["Pu", "1a", 0, 0, 0], ["Co", "1b", "1/3", "2/3", 0.4135], ["Sb", "1c", "2/3", "1/3", 0.5228], ["H", "1b", "1/3", "2/3", 0.0345]], "relaxed_in": "r²SCAN", "starting_structure": "a calculated one from the Alexandria database"}, "ground_state": {"method": "r²SCAN", "program": "dft", "energy_above_hull_meV_per_atom": 18, "magnetic_order": "antiferromagnetic"}, "notes_on_the_results": {"notes": ["Spin–orbit coupling, which is left out, takes much of r²SCAN's gap, so the real masses may be far from these, and even several times lighter.", "The gap of these bands, 0.15 eV, is well under HSE06's, 0.50, so their edges may be other states than the real ones, or have other shapes.", "The real crystal may be a metal, without these band edges.", "The remaining notes are on the crystal's structure and ground state.", "The ground state's moments on plutonium are the spins alone, without the orbital moments that spin–orbit coupling brings. The real moments on plutonium, and their order, may be quite different, or they may vanish.", "In its magnetic order, a distortion shifts atoms by up to 0.05 Å, which is averaged out in the structure that is given."]}, "run_times": {"this_property": ["r²SCAN single point with band energies, 7 runs (16 atoms, 1,024 k-points, spin-polarised): from 8.2 min (bands at 2 k-points) to 25 min (bands at 320 k-points) on 16 vCPUs, summing to 1.7 h.", "BoltzTraP2, band interpolation and Boltzmann transport (16 atoms, 20 bands, 650 irreducible k-points): 36 s on 4 vCPUs (Intel Xeon).", "Together these used 28 vCPU-hours."]}}